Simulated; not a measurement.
{"formula": "Ca8Rh2In", "space_group": "C2", "property": "plasma frequency and Fermi velocity", "method": {"name": "r²SCAN", "program": "The DFT code and BoltzTraP2 26.3.1", "known_error": "In our tests on 28 metals, its plasma frequencies missed the measured ones by 13% in the median and were mostly too high, most of all in the magnets Fe and FeSn, at 1.7 and 2.6 times the measured."}, "notes": ["BoltzTraP2 interpolated the bands from 1268 irreducible k-points. The sums over the Fermi surface are at 300 K, without spin–orbit coupling. The plasma frequency is Drude's, unscreened. All electrons are taken to have one mean free path λ, which isn't calculated. Correlations that make electrons heavier are left out."], "values": {"plasma_frequency_eV": 2.21, "rms_fermi_velocity_1e5_m_per_s": 2.97, "resistivity_times_mean_free_path_1e-16_ohm_m2": 32.4, "lowest_plasma_frequency_eV": 1.8, "highest_plasma_frequency_eV": 2.6, "resistivity_times_mean_free_path_along_best_axis_1e-16_ohm_m2": 25.5, "resistivity_times_mean_free_path_along_worst_axis_1e-16_ohm_m2": 44.8}, "structure": {"cell": {"a": 9.221, "b": 13.779, "c": 6.754, "beta": 124.99}, "sites": [["Ca", "4c", 0.1056, 0, 0.3129], ["Ca", "4c", 0.1546, 0.3708, 0.9034], ["Ca", "4c", 0.2053, 0.643, 0.0184], ["Ca", "4c", 0.2123, 0.75, 0.5156], ["Rh", "2a", 0, 0.1945, 0], ["Rh", "2a", 0, 0.8188, 0], ["In", "2b", 0, 0.5448, 0.5]], "relaxed_in": "r²SCAN", "starting_structure": "a calculated one from the Alexandria database"}, "ground_state": {"method": "r²SCAN", "program": "dft", "energy_above_hull_meV_per_atom": 71, "magnetic_order": "none"}, "notes_on_the_results": {"notes": ["The plasma frequency is 2.60 eV at 14° from [101], 2.15 at 7° from [10−1] and 1.80 along b, with a root mean square of 2.21. On their own k-mesh, these sums have 0.68 states per eV and atom at the Fermi level.", "The resistivity times λ is 25.5 × 10⁻¹⁶ Ω m² at 20° from [101], 32.3 along [10−1] and 44.8 along b, with a harmonic mean of 32.4."]}, "run_times": {"this_property": ["r²SCAN single point with band energies, 7 runs (11 atoms, 120 k-points): from 19 s (bands at 72 k-points) to 93 s (bands at 1,268 k-points) on 16 vCPUs (AMD EPYC), summing to 5.2 min.", "BoltzTraP2, band interpolation and Boltzmann transport, 4 runs (11 atoms, 6 bands): from 3 s (72 irreducible k-points) to 8 s (1,268 irreducible k-points) on 4 vCPUs (AMD EPYC), summing to 17 s.", "Together these used 85 vCPU-minutes."]}}